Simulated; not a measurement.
{"material": "Fd-3m Ti₂C(110) on P6/mmm TaB₂(10-11)", "family": "joints between two conductors", "design": {"substrate": "TaB2", "film": "Ti2C", "fit": 1}, "method": "One abrupt interface between two stoichiometric slabs in vacuum, at 0 K, with the film strained to the substrate. Indices are on the axes of each space group's standard setting. Each crystal was relaxed beforehand in r²SCAN+rVV10 in VASP. The learned potential PET-MAD ranked its faces and endings, and with D3 chose the arrangement, and but for magnetic metals and some other magnets set the film's thinning and inner displacements and each slab's far face, which DFT holds as they are. r²SCAN+rVV10 in our DFT code (PAW, 480 eV, dipole correction) relaxed up to 6 Å on each side of the interface, and the same atoms of each slab alone, for up to three pairs of endings. The values are those of the pair with the highest work of separation less the cost of its two cuts, which is the potential's less what the bare slabs gain in DFT.", "check_against_measurements": {"summary": "The works were compared with published values for 30 pairs. The 6 pairs of solid elements, whose values rest on estimated surface energies, were 0.27 J/m² off (root mean square), but the 24 of a metal on a carbide, nitride or boride, mostly measured as liquid drops and then raised by 28% (the median by which the solid metals' calculated surface energies exceed their liquids' measured surface tensions), were 1.3 J/m² too high on average, and their differences hardly beat predicting none (1.15 against 1.26 J/m²). The work functions of 41 faces, nearly all of elements, were 0.31 eV off, and 0.11 eV too low on average. Works between other compounds, and the distance, are unchecked. About a fifth of the library was added after this comparison: most of its magnets, ordered alloys and semimetals, every crystal of over 24 atoms, and those with Pr, Nd or a noble gas.", "properties": {"work of separation": {"bar": "missed, with an error in a change of 1.18 J/m², against a bar of 0.45 and 1.44 for predicting no change", "least_change_taken_as_resolved": "1.45 J/m²"}, "contact potential": {"bar": "missed, with an error in a change of 0.41 eV, against a bar of 0.30 and 0.82 for predicting no change", "least_change_taken_as_resolved": "0.45 eV"}}}, "warnings": ["Nothing tests how far the two crystals would react in time, or whether this interface could be grown. Other faces, endings or oxygen contents can give very different values."], "caution": "Some of these results are doubtful; see the notes after them.", "substrate": {"formula": "TaB2", "space_group": "P6/mmm", "lattice_lengths_A": [3.082, 3.082, 3.31], "face": "(10-11)", "cells_in_the_ending": 1, "outer_planes_before_relaxing": "B, Ta at 0.3 Å, B at 0.7 Å, B at 2.1 Å", "on_the_relaxed_bare_face": "each element's outermost atom lies at a depth of 0.0 Å for B and 0.4 Å for Ta", "bare_work_function_eV": 4.5}, "film": {"formula": "Ti2C", "space_group": "Fd-3m", "lattice_lengths_A": [8.612, 8.612, 8.612], "face": "(110)", "cells_in_the_ending": 1, "outer_planes_before_relaxing": "Ti₂C₂, Ti₄C₂ at 1.5 Å, Ti₄C₂ at 3.0 Å (the cut goes through a plane of Ti₄C₂, and leaves it partly filled, with Ti₂C₂)", "on_the_relaxed_bare_face": "each element's outermost atom lies at a depth of 0.0 Å for C and 0.1 Å for Ti", "note": "The lattice lengths are the unstrained crystal's, and the bare levels the strained film's.", "bare_work_function_eV": 4.02}, "fit": "1 cell of Ti₂C(110) on 4 of TaB₂(10-11), with [1-10] along [1-210], in 52.4 Å² and 120 atoms; the film is strained by +1.2% and −1.2% in the plane and +0.5% along its normal", "values": {"work_of_separation_J_per_m2": 4.08, "shortest_distance_across_A": 1.59, "contact_potential_eV": -0.49}, "standard_errors": {"work_of_separation_J_per_m2": 0.22, "contact_potential_eV": 0.21, "shortest_distance_across_A": 0.32}, "definitions": {"work_of_separation_J_per_m2": "The energy to part the interface into two relaxed slabs, with the film still strained.", "shortest_distance_across_A": "The shortest distance between an atom of the substrate and one of the film.", "contact_potential_eV": "The film's work function less the substrate's, on the bare faces that join.", "standard_errors": "Rough allowances for tied endings, a field in a slab, charge in r²SCAN's bands or a semimetal's gap on the k-mesh. They aren't statistical, and leave out the method's own error."}, "search": ["the learned potential PET-MAD, with D3's dispersion, relaxed 32 placings of 3 pairs of endings, and has a work of separation of 4.24 J/m² for this one", "TaB₂ ends, before relaxing and in one cell of its face, in B, Ta at 0.3 Å, B at 0.7 Å, B at 2.1 Å", "Ti₂C ends, before relaxing and in one cell of its face, in Ti₂C₂, Ti₄C₂ at 1.5 Å, Ti₄C₂ at 3.0 Å (the cut goes through a plane of Ti₄C₂, and leaves it partly filled, with Ti₂C₂)"], "other_endings": ["in the same DFT with Ti₂C ending in Ti₂C, Ti₄C₂ at 1.5 Å, Ti₄C₂ at 3.0 Å (the cut goes through a plane of Ti₄C₂, and leaves it partly filled, with Ti₂C), which ranks 0.11 J/m² behind: contact potential −0.70 eV and work of separation 3.99 J/m², with a bare work function of 3.81 eV for Ti₂C and C–B nearest across (its joined cell's furthest atom, of Ti, moved 0.26 Å)", "in the same DFT with Ti₂C ending in Ti₂, Ti₄C₂ at 1.5 Å, Ti₄C₂ at 3.0 Å (the cut goes through a plane of Ti₄C₂, and leaves it partly filled, with Ti₂), which ranks 0.44 J/m² behind: contact potential −0.91 eV and work of separation 3.65 J/m², with a bare work function of 3.59 eV for Ti₂C and Ti–B nearest across (its joined cell's furthest atom, of Ti, moved 0.51 Å)", "another pair of endings ties with the first, in this ranking or in the potential's alone, so its values could have come first"], "bonding": "shortest distance across 1.59 Å (C–B, the film's atom first); contacts within 1.17 times their covalent radii and 0.7 Å of both atoms' shortest: C–B 3.8 per nm² at 1.59–1.64 Å, Ti–B 15.3 per nm² at 2.21–2.74 Å, C–Ta 3.8 per nm² at 2.25 Å, Ti–Ta 11.4 per nm² at 2.88–3.34 Å", "structure": {"cell_A": [[-6.164, 0.0, 0.0], [0.0, -8.505, 0.0], [0.0, 0.0, 38.4]], "symbols": "B Ta B B Ta B B Ta B B Ta B B Ta B B Ta B B Ta B B Ta B B Ta B B Ta B B Ta B B Ta B B Ta B B Ta B B Ta B B Ta B B Ta B B Ta B B Ta B B Ta B B Ta B B Ta B B Ta B B Ta B Ti Ti Ti Ti Ti Ti C C Ti Ti C C Ti Ti Ti Ti Ti Ti C C Ti Ti C C Ti Ti Ti Ti Ti Ti C C Ti Ti C C Ti Ti Ti Ti Ti Ti C C Ti Ti C C", "substrate_atoms": 72, "positions_from_the_learned_potential_A": [[-4.62, -2.41, 7.03], [-3.08, -4.19, 7.44], [-3.08, -1.76, 7.31], [-3.08, -0.67, 9.08], [-4.62, -2.48, 9.43], [-4.62, -0.07, 9.75], [-3.08, -3.18, 11.15], [-3.08, -0.77, 11.49], [-4.62, -2.62, 11.84], [-4.62, -1.5, 13.22], [-3.08, -3.36, 13.58], [-3.08, -0.96, 13.91], [-4.62, -4.06, 15.32], [-4.62, -1.67, 15.63], [-3.08, -3.5, 16.04], [-3.09, -2.42, 17.56], [-4.63, -4.24, 17.78], [-4.62, -1.79, 18.06], [-1.54, -2.41, 7.03], [-6.16, -4.19, 7.44], [-6.16, -1.76, 7.31], [-6.16, -0.67, 9.08], [-1.54, -2.48, 9.43], [-1.54, -0.07, 9.75], [-6.16, -3.18, 11.15], [-6.16, -0.77, 11.49], [-1.54, -2.62, 11.84], [-1.54, -1.5, 13.22], [-0.0, -3.36, 13.58], [-0.0, -0.96, 13.91], [-1.54, -4.07, 15.33], [-1.54, -1.68, 15.66], [-0.0, -3.5, 16.04], [-6.15, -2.41, 17.57], [-1.54, -4.24, 17.7], [-1.54, -1.82, 18.21], [-3.08, -6.67, 7.03], [-1.54, -8.45, 7.44], [-1.54, -6.01, 7.31], [-1.54, -4.92, 9.08], [-3.08, -6.73, 9.43], [-3.08, -4.33, 9.75], [-1.54, -7.43, 11.15], [-1.54, -5.02, 11.49], [-3.08, -6.87, 11.84], [-3.08, -5.76, 13.22], [-1.54, -7.6, 13.55], [-1.54, -5.19, 13.91], [-3.08, -8.33, 15.27], [-3.09, -5.91, 15.62], [-1.54, -7.78, 15.94], [-1.54, -6.63, 17.3], [-3.09, -8.49, 17.63], [-3.06, -6.11, 17.98], [-6.16, -6.67, 7.03], [-4.62, -8.45, 7.44], [-4.62, -6.01, 7.31], [-4.62, -4.92, 9.08], [-6.16, -6.73, 9.43], [-6.16, -4.33, 9.75], [-4.62, -7.43, 11.15], [-4.62, -5.02, 11.49], [-6.16, -6.87, 11.84], [-0.0, -5.76, 13.22], [-4.62, -7.6, 13.55], [-4.62, -5.19, 13.91], [-0.0, -8.33, 15.27], [-6.16, -5.9, 15.62], [-4.62, -7.76, 15.93], [-4.63, -6.65, 17.33], [-6.16, -8.49, 17.63], [-0.02, -6.11, 17.98], [-4.62, -2.8, 31.37], [-1.54, -2.71, 31.37], [-3.16, -4.84, 29.99], [-2.99, -0.64, 29.99], [-6.08, -4.84, 30.0], [-0.08, -0.64, 29.99], [-6.16, -2.74, 30.01], [-3.08, -2.74, 30.01], [-1.54, -2.71, 28.56], [-4.62, -2.77, 28.56], [-4.62, -4.88, 28.52], [-1.54, -0.6, 28.52], [-1.54, -7.02, 28.42], [-4.62, -6.97, 28.42], [-0.09, -0.58, 26.99], [-6.07, -4.9, 27.0], [-2.99, -0.58, 27.0], [-3.17, -4.9, 26.99], [-3.08, -6.99, 26.98], [-6.16, -6.99, 26.98], [-4.62, -6.96, 25.56], [-1.54, -7.02, 25.56], [-1.54, -0.61, 25.47], [-4.62, -4.87, 25.47], [-4.62, -2.77, 25.38], [-1.54, -2.71, 25.38], [-3.17, -4.83, 23.97], [-2.99, -0.66, 23.91], [-6.08, -4.83, 23.97], [-0.1, -0.65, 23.91], [-6.16, -2.74, 23.95], [-3.09, -2.74, 23.95], [-1.54, -2.73, 22.53], [-4.62, -2.8, 22.5], [-4.63, -4.9, 22.49], [-1.54, -0.66, 22.33], [-1.54, -7.06, 22.38], [-4.62, -6.97, 22.4], [-0.09, -0.58, 20.8], [-6.12, -4.85, 20.95], [-2.99, -0.58, 20.8], [-3.12, -4.85, 20.97], [-3.08, -6.99, 21.0], [-6.16, -6.98, 21.0], [-4.62, -6.77, 19.58], [-1.54, -6.93, 19.55], [-1.54, -0.57, 19.21], [-4.61, -4.52, 19.79]], "relaxed_positions_A": [[-4.62, -2.41, 7.03], [-3.08, -4.19, 7.44], [-3.08, -1.76, 7.31], [-3.08, -0.67, 9.08], [-4.62, -2.48, 9.43], [-4.62, -0.07, 9.75], [-3.08, -3.18, 11.15], [-3.08, -0.77, 11.49], [-4.62, -2.62, 11.84], [-4.62, -1.5, 13.22], [-3.08, -3.35, 13.58], [-3.08, -0.95, 13.92], [-4.62, -4.03, 15.34], [-4.62, -1.63, 15.61], [-3.1, -3.46, 16.07], [-3.11, -2.37, 17.53], [-4.62, -4.18, 17.8], [-4.62, -1.92, 18.57], [-1.54, -2.41, 7.03], [-6.16, -4.19, 7.44], [-6.16, -1.76, 7.31], [-6.16, -0.67, 9.08], [-1.54, -2.48, 9.43], [-1.54, -0.07, 9.75], [-6.16, -3.18, 11.15], [-6.16, -0.77, 11.49], [-1.54, -2.62, 11.84], [-1.54, -1.5, 13.22], [-0.0, -3.35, 13.58], [-0.01, -0.95, 13.92], [-1.54, -4.04, 15.34], [-1.54, -1.67, 15.64], [0.01, -3.46, 16.07], [-6.14, -2.37, 17.53], [-1.54, -4.18, 17.71], [-1.54, -1.85, 18.23], [-3.08, -6.67, 7.03], [-1.54, -8.45, 7.44], [-1.54, -6.01, 7.31], [-1.54, -4.92, 9.08], [-3.08, -6.73, 9.43], [-3.08, -4.33, 9.75], [-1.54, -7.43, 11.15], [-1.54, -5.02, 11.49], [-3.08, -6.87, 11.84], [-3.08, -5.76, 13.22], [-1.54, -7.58, 13.55], [-1.54, -5.18, 13.93], [-3.08, -8.3, 15.26], [-3.09, -5.87, 15.63], [-1.54, -7.75, 15.96], [-1.54, -6.58, 17.31], [-3.07, -8.49, 17.61], [-3.08, -6.03, 18.06], [-6.16, -6.67, 7.03], [-4.62, -8.45, 7.44], [-4.62, -6.01, 7.31], [-4.62, -4.92, 9.08], [-6.16, -6.73, 9.43], [-6.16, -4.33, 9.75], [-4.62, -7.43, 11.15], [-4.62, -5.02, 11.49], [-6.16, -6.87, 11.84], [0.0, -5.76, 13.22], [-4.62, -7.59, 13.54], [-4.62, -5.18, 13.92], [-0.0, -8.3, 15.26], [-6.15, -5.87, 15.63], [-4.62, -7.74, 15.94], [-4.62, -6.62, 17.33], [-6.18, -8.49, 17.6], [-0.0, -6.03, 18.06], [-4.62, -2.84, 31.13], [-1.54, -2.75, 31.13], [-3.16, -4.88, 29.76], [-2.99, -0.69, 29.76], [-6.08, -4.89, 29.76], [-0.08, -0.69, 29.76], [-6.16, -2.79, 29.78], [-3.08, -2.79, 29.78], [-1.54, -2.76, 28.32], [-4.62, -2.82, 28.32], [-4.62, -4.93, 28.29], [-1.54, -0.65, 28.28], [-1.54, -7.06, 28.19], [-4.62, -7.01, 28.19], [-0.09, -0.63, 26.76], [-6.07, -4.94, 26.76], [-2.99, -0.63, 26.76], [-3.17, -4.94, 26.76], [-3.08, -7.04, 26.75], [-6.16, -7.04, 26.75], [-4.62, -7.01, 25.32], [-1.54, -7.07, 25.33], [-1.54, -0.66, 25.23], [-4.62, -4.91, 25.23], [-4.62, -2.82, 25.14], [-1.54, -2.75, 25.14], [-3.17, -4.86, 23.7], [-2.99, -0.71, 23.7], [-6.07, -4.86, 23.7], [-0.09, -0.71, 23.7], [-6.16, -2.79, 23.71], [-3.08, -2.79, 23.71], [-1.54, -2.8, 22.31], [-4.62, -2.84, 22.19], [-4.62, -4.89, 22.17], [-1.54, -0.74, 22.13], [-1.54, -7.12, 22.24], [-4.62, -6.96, 22.24], [-0.04, -0.7, 20.61], [-6.03, -4.84, 20.53], [-3.04, -0.7, 20.61], [-3.21, -4.84, 20.53], [-3.08, -7.03, 20.91], [-6.17, -7.03, 20.91], [-4.62, -6.93, 19.52], [-1.54, -6.95, 19.51], [-1.54, -0.56, 19.15], [-4.62, -2.66, 20.04]], "largest_force_eV_per_A": 0.058}, "notes_on_the_results": {"warnings": ["The joined cell has rearranged, moving an atom of C in Ti₂C by 2.4 Å, and another search could end elsewhere."]}, "run_times": ["structure search with the learned potential PET-MAD and D3 (120 atoms): 160 s on 16 vCPUs (AMD EPYC).", "r²SCAN+rVV10 relaxation of a slab in our DFT code, 7 runs (48 to 120 atoms): 93 to 437 s each on 16 vCPUs (Intel Xeon).", "r²SCAN+rVV10 single point of a slab in our DFT code, 7 runs (48 to 120 atoms): 45 to 395 s each on 16 vCPUs (Intel Xeon)."]}